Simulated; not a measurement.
{"reaction": "RuCpMe(CO)2 → RuMe(CO)2 + Cp", "what": "Loss of Cp from dicarbonyl(cyclopentadienyl)(methyl)ruthenium as a radical, in the gas", "ligands": {"Cp": "cyclopentadienyl", "Me": "methyl", "CO": "carbonyl"}, "about": "Each species is calculated as one uncharged molecule in vacuum, in its lowest form found, whatever its form in a real solid, liquid or vapour. Molecules are chosen to fill series, and some have never been made.", "series": ["Loss of Cp from RuCp(CO)2Z as a radical, in the gas"], "method": {"program": "The DFT code, in Gaussian basis sets, with all electrons and scalar relativity (X2C).", "structures": "Shapes, conformers and spins were searched with the learned potential OrbMol-v2. The lowest few of each spin were then relaxed in PBE0-D3(BJ), which also gave the harmonic vibrations. That used x2c-TZVPPall on C and H, and the energies' basis on other atoms.", "energies": "Single points on those structures, each with a search for lower electronic states, in x2c-TZVPPall (quadruple zeta from K on) with added diffuse functions, and with no counterpoise correction. Open shells are unrestricted, and so is a singlet where that lowers it. Each species has the spin that is lowest in ωB97M-V, which is the main method. ωB97M(2) is a double hybrid. Its second-order term can fail badly for a partly filled d shell, above all in the first row.", "CCSD(T)": "On restricted Hartree–Fock orbitals, in x2c-TZVPPall, plus MP2's change on going to x2c-QZVPPall with added diffuse functions. Hf to Hg instead have cc-pwCVTZ-PP and cc-pwCVQZ-PP, with core potentials. The valence is correlated, with any shells just under it, and the rest is frozen. It isn't extrapolated to a complete basis.", "thermal_terms": "An ideal gas at 1 bar, of rigid rotors with PBE0-D3(BJ)'s unscaled harmonic vibrations. The entropy of modes under about 100 cm⁻¹ is damped by Grimme's formula. Only one conformer counts, so entropies and free energies of floppy molecules are rough. All the methods share these terms, and the spin–orbit shift.", "charges_and_bond_orders": "Intrinsic charges and spin populations come from the DFT code's own form of intrinsic atomic orbitals, and bond orders are Wiberg–Mayer indices in similar orbitals.", "spin_orbit_coupling": "Its shift is that of self-consistent two-component PBE0, in a triple-zeta basis with spin–orbit core potentials on heavy atoms. A light degenerate radical has its first-order lowering instead, and a free F, Cl or Br atom has its hydride's shift plus that lowering (an atom's from the DFT code's built-in PBE atom)."}, "check_against_measurements": "This reaction counts as unchecked, as the check had too few cases like it. On 30 measured transition metals' bond enthalpies (nearly all to F, Cl or methyl, and none of them to Zr or Hf), ωB97M-V is off by a mean of 18 kJ/mol (4.8%), and passes the marks that were set beforehand.", "check_of_the_search": "Of 139 random reactions that were searched again, with 2.5 times the effort and other random starts, 0 of 263 species and 2 of 32 saddles came out over 4 kJ/mol lower. The largest fall in a barrier was 41 kJ/mol (13%). The reaction enthalpies moved by a mean of 0.1 kJ/mol (0.04%). That leaves out 1 whose repeat hadn't ended.", "doubts": ["Some of these results are doubtful; see the notes after them."], "products_less_reactants": {"enthalpy_at_298_K_kJ_per_mol": {"ωB97M-V": 414.7, "PBE0-D3(BJ)": 405.0, "r²SCAN-D4": 400.1, "ωB97M(2)": 466.8, "CCSD(T)": 445.4}, "agreement": "The 5 values agree on its sign. They span 67 kJ/mol, or 16% of ωB97M-V's.", "its_parts_kJ_per_mol": {"ωB97M-V electronic energy": 435.1, "spin–orbit shift": -0.7, "PBE0-D3(BJ) zero-point energy": -25.7, "heating to 298 K": 5.9}, "PBE0-D3(BJ)_entropy_at_298_K_J_per_mol_K": 226, "ωB97M-V_Gibbs_energy_at_1_bar_kJ_per_mol": {"298 K": 347, "500 K": 302, "700 K": 257}, "D3(BJ)_dispersion's_part_of_PBE0's_value_kJ_per_mol": 18.9}, "the_broken_bond_in_PBE0-D3(BJ)": {"ligand": "Cp", "binds": "by 5 of its 5 possible donor atoms", "distances_Å": {"Ru–C": [2.262, 2.264, 2.265, 2.266, 2.269]}, "sum_of_those_bonds'_orders": 1.11, "ligand's_intrinsic_charge_e": -0.3, "ligand's_Bader_charge_e": -0.21, "electronic_energy_to_part_the_unrelaxed_fragments_kJ_per_mol": 504, "their_relaxation_afterwards_kJ_per_mol": {"the rest": -64, "the ligand": -14}}, "ceilings_on_the_rate": {"method": "A rough ceiling, as no path was searched: the equilibrium constant, times the rate at which the two products would rejoin if every collision of hard spheres 5 Å across did so, and at most kT/h. A barrier to rejoining, a change of spin or the need to line up makes the real rate lower, perhaps by powers of ten. It's the forward rate alone, in the high-pressure limit, so a small molecule at a reactor's pressure can be far slower, and a surface far faster. The rates aren't checked against measurements, and an error of 10 kJ/mol changes one 8-fold at 300 °C. The methods share their entropies, whose error can be tenfold too, and isn't in the spread.", "200 °C": {"log10_of_the_rate_per_s": {"PBE0-D3(BJ)": -23.2, "r²SCAN-D4": -22.6, "ωB97M(2)": -30.0, "CCSD(T)": -27.6}, "spread_across_methods_in_powers_of_ten": 7.4, "in_ωB97M-V": {"set_by": "the products' parting", "ΔH_kJ_per_mol": 415, "log10_of_the_prefactor_of_exp(−ΔH/RT)_per_s": 21.6}}, "300 °C": {"log10_of_the_rate_per_s": {"PBE0-D3(BJ)": -15.4, "r²SCAN-D4": -15.0, "ωB97M(2)": -21.0, "CCSD(T)": -19.1}, "spread_across_methods_in_powers_of_ten": 6.1, "in_ωB97M-V": {"set_by": "the products' parting", "ΔH_kJ_per_mol": 415, "log10_of_the_prefactor_of_exp(−ΔH/RT)_per_s": 21.5}}, "400 °C": {"log10_of_the_rate_per_s": {"PBE0-D3(BJ)": -10.0, "r²SCAN-D4": -9.6, "ωB97M(2)": -14.8, "CCSD(T)": -13.1}, "spread_across_methods_in_powers_of_ten": 5.2, "in_ωB97M-V": {"set_by": "the products' parting", "ΔH_kJ_per_mol": 414, "log10_of_the_prefactor_of_exp(−ΔH/RT)_per_s": 21.4}}}, "species": [{"species": "RuCpMe(CO)2", "name": "dicarbonyl(cyclopentadienyl)(methyl)ruthenium", "formula": "C8H8O2Ru", "spin": "singlet", "spins_tried": ["singlet", "triplet", "quintet"], "starts_relaxed": {"by the learned potential": 38, "by DFT, until clearly higher": 5}, "in_PBE0-D3(BJ)": {"bonds_to_the_centre": [{"ligand": "Cp", "count": 1, "binds": "by 5 of its 5 possible donor atoms", "distances_Å": {"Ru–C": [2.262, 2.264, 2.265, 2.266, 2.269]}, "sum_of_those_bonds'_orders": 1.11, "ligand's_intrinsic_charge_e": -0.3}, {"ligand": "Me", "count": 1, "distances_Å": {"Ru–C": 2.134}, "bond_order": 0.71, "relaxed_force_constant_N_per_m": 196, "ligand's_intrinsic_charge_e": -0.23}, {"ligand": "CO", "count": 2, "distances_Å": {"Ru–C": 1.852}, "bond_order": 1.09, "relaxed_force_constant_N_per_m": 349, "ligand's_intrinsic_charge_e": -0.06}], "angles_degrees": {"C–Ru–C": [87, 90], "C–Ru–Cp": [119, 130]}, "centre's_charge_e": {"intrinsic": 0.65, "Bader": 0.78}, "dipole_moment_D": 3.34, "highest_filled_level_eV": -6.7, "orbital_gap_eV": 6.02, "zero_point_energy_kJ_per_mol": 365.3, "entropy_at_298_K_J_per_mol_K": 435, "strongest_harmonic_infrared_bands_[cm⁻¹,km/mol]": [[602, 51], [823, 58], [2067, 968], [2120, 789], [3047, 45]], "atoms_Å": "Ru 0.000 0.000 0.000; C -0.928 1.647 -1.242; C 0.437 1.991 -0.987; C 0.595 2.148 0.406; C -0.670 1.903 1.027; C -1.600 1.609 0.003; H -1.372 1.479 -2.210; H 1.207 2.115 -1.731; H 1.509 2.411 0.914; H -0.883 1.963 2.082; H -2.638 1.357 0.149; C -1.564 -1.415 0.323; H -2.079 -1.160 1.250; H -1.218 -2.445 0.396; H -2.269 -1.349 -0.507; C 0.939 -0.896 1.321; O 1.517 -1.436 2.148; C 0.662 -1.180 -1.265; O 1.065 -1.899 -2.058"}}, {"species": "RuMe(CO)2", "name": "dicarbonyl(methyl)ruthenium", "formula": "C3H3O2Ru", "spin": "doublet", "⟨S²⟩_in_ωB97M-V": 0.755, "spins_tried": ["doublet", "quartet"], "starts_relaxed": {"by the learned potential": 22, "by DFT, until clearly higher": 4}, "in_PBE0-D3(BJ)": {"bonds_to_the_centre": [{"ligand": "Me", "count": 1, "distances_Å": {"Ru–C": 2.079}, "bond_order": 0.64, "relaxed_force_constant_N_per_m": 195, "ligand's_intrinsic_charge_e": -0.41}, {"ligand": "CO", "count": 1, "distances_Å": {"Ru–C": 1.936}, "bond_order": 0.93, "relaxed_force_constant_N_per_m": 253, "ligand's_intrinsic_charge_e": -0.13}, {"ligand": "CO", "count": 1, "distances_Å": {"Ru–C": 1.805}, "bond_order": 1.34, "relaxed_force_constant_N_per_m": 408, "ligand's_intrinsic_charge_e": -0.01}], "angles_degrees": {"C–Ru–C": [92, 95, 173]}, "centre's_charge_e": {"intrinsic": 0.55, "Bader": 0.73}, "centre's_intrinsic_spin_population": 1.08, "dipole_moment_D": 2.15, "highest_filled_level_eV": -7.07, "orbital_gap_eV": 4.01, "zero_point_energy_kJ_per_mol": 134.3, "entropy_at_298_K_J_per_mol_K": 375, "strongest_harmonic_infrared_bands_[cm⁻¹,km/mol]": [[406, 28], [520, 58], [2062, 1122], [2133, 594], [2927, 36]], "atoms_Å": "Ru 0.000 0.000 0.000; C 1.015 -0.818 -1.620; H 1.487 -0.105 -2.301; H 1.746 -1.596 -1.387; H 0.184 -1.300 -2.171; C -1.146 0.666 1.412; O -1.791 1.072 2.260; C 1.465 0.723 0.767; O 2.400 1.179 1.247"}}, {"species": "Cp", "name": "cyclopentadienyl radical", "formula": "C5H5", "smiles": "[CH]1C=CC=C1", "spin": "doublet", "⟨S²⟩_in_ωB97M-V": 0.767}], "notes_on_the_results": {"doubts": ["ωB97M-V's reaction energy is 31 kJ/mol below CCSD(T)'s 466 (both electronic), so the main value is unsure.", "The reaction energy by ωB97M(2) lies 52 kJ/mol outside the range of ωB97M-V, PBE0-D3(BJ) and r²SCAN-D4. Either side may be wrong, as where one determinant describes a species badly."]}, "run_times": ["search over shapes, conformers and spins, with the learned potential OrbMol-v2, 3 runs (9 to 19 atoms): 20 to 199 s each on 4 vCPUs (AMD EPYC).", "PBE0-D3(BJ) relaxations and vibrations, in the DFT code (19 atoms): 636 s on 8 vCPUs (AMD EPYC).", "single points in four functionals, with PBE0's charges and bond orders, in the DFT code (19 atoms): 328 s on 8 vCPUs (Intel Xeon).", "PBE0-D3(BJ) relaxations and vibrations, in the DFT code, 2 runs (9 to 10 atoms): 28 to 623 s each on 4 vCPUs (AMD EPYC).", "single points in four functionals, with PBE0's charges and bond orders, in the DFT code, 2 runs (9 to 10 atoms): 54 to 134 s each on 4 vCPUs (AMD EPYC).", "PBE0 single points without and with spin–orbit coupling, in the DFT code (19 atoms): 19 s on 8 vCPUs (AMD EPYC).", "CCSD(T) in a triple-zeta basis, and MP2 in a quadruple-zeta one, in the DFT code (19 atoms): 23 s on one H200.", "PBE0 single points without and with spin–orbit coupling, in the DFT code, 2 runs (9 to 10 atoms): 14 to 38 s each on 4 vCPUs (AMD EPYC).", "CCSD(T) in a triple-zeta basis, and MP2 in a quadruple-zeta one, in the DFT code (9 atoms): 237 s on 16 vCPUs (AMD EPYC).", "CCSD(T) in a triple-zeta basis, and MP2 in a quadruple-zeta one, in the DFT code (10 atoms): 66 s on 8 vCPUs (AMD EPYC).", "PBE0-D3(BJ) single points of the two unrelaxed fragments, in the DFT code (9 atoms): 12 s on 8 vCPUs (AMD EPYC)."]}